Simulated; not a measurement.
{"step": "SiF2* → SiF* + F*", "covered_by": "O*, 12 in the cell, or 10.7 a nm²", "face": "Mo(110)", "about": "Part of a network of reactions for the thermal atomic layer deposition of Mo on itself. The slab was cut from the crystal at rev-vdW-DF2's lattice (a = 3.149 Å), and is 6.7 Å thick, with its lowest 50% of atoms held. In rev-vdW-DF2's tests of this slab with Cl, CO and an adatom, a finer k-mesh than the energies' moved an energy of adsorption by up to 0.03 eV (1.5%), a wider cell (where the site was the same) by 0.02 eV (0.8%), and more held layers by 0.02 eV (0.9%), where the percentages are of those energies' mean size. ", "method": "Plane-wave PAW DFT in our DFT code. rev-vdW-DF2 made the structures and vibrations, from starts that learned potentials proposed, and r²SCAN+rVV10, optB88-vdW and RPBE are single points on those structures. optB88-vdW is close kin to rev-vdW-DF2, so their agreement shows little. RPBE has no dispersion, so it binds large fragments too weakly, to the slab and to each other. A star marks what is adsorbed. Energies are electronic, with no zero-point energy unless they say so. PET-MAD ran with D3 dispersion. The slab is Mo64, with its lowest 32 atoms held, in a cell of 1.12 nm² by 22.5 Å, with a dipole correction. Its k-mesh is 2×2 shifted for structures and 3×3 for energies, which are extrapolated from a Gaussian smearing of 0.2 eV. Each energy had a search for lower electronic states. rev-vdW-DF2's also tested for a magnet, and the other methods have spin only where it found one. In a bond or a structure the slab's atoms are marked (s) and the layer's (l), and z is from the slab's highest atom under the layer alone. Atoms count as bonded within 1.22 times the sum of their covalent radii plus 0.1 Å, and hollows of different stacking aren't told apart. Wavenumbers are with the slab held still, so by the reduced mass the stretch of a bond to one of its atoms is too low, by up to about half where that atom is much the lighter. The layer is held still too, so the stretch of a heavy atom's bond to one of its light atoms can be several times too low. The layer's copies are spectators, and whatever the equation names is added to them. Every structure has that same count, which stay whole on the slab but are arranged anew, and its energy is taken against the layer alone, as its own search arranged it, which needn't be the lowest way. What is added can squeeze the spectators into the rest of a small cell, which can cost more than on a wide face at this coverage. Only a metal atom that is added, bare or in a complex, may bond to spectators, and not if one of its ligands is their like. Any other bond to one counts as another species, and so as another step. Whether such a layer would form, or last at a process's temperature, isn't tested here. Each reactant and product is at its lowest found, in a cell of its own with the whole layer.", "the_layer_alone_in_rev-vdW-DF2": {"copies_by_their_bonds": {"O to 3 Mo": 11, "O to 4 Mo": 1}}, "search": "The learned potential PET-MAD began 18 scans and 40 guesses with the bonds half made, tried tops in 64 further arrangements of the spectators, and refined the lowest. DFT tried 3 of its lowest paths, and a lower one may exist. Moves between sites, of the spectators too, are taken to be faster than the step.", "known_errors": ["Against 15 barriers of small molecules on Ru, Rh, Ir and NiAl, derived from measurements (three are those of functionals that match molecular beams, one of them RPBE), the mean absolute error was 0.41 eV (46% of the mean size) in rev-vdW-DF2, 0.50 (55%) in r²SCAN+rVV10, 0.35 (39%) in optB88-vdW and 0.16 (18%) in RPBE. On average rev-vdW-DF2 put the 7 from the gas 0.56 eV (77%) too low, the 5 splittings on the surface 0.29 eV (31%) too low and the 3 recombinations 0.28 eV (22%) too high. In rev-vdW-DF2, 29 differences between them of over 0.2 eV (0.87 on average) were 58% off, and 86% had the right sign. So rev-vdW-DF2 missed our pass mark (0.2 eV and 25%, with differences under 50% off and 85% right in sign). RPBE met it. Trends between faces are barely tested. No measured case had a halogen, a precursor or a large ligand, or was on Mo or a silicide.", "That check is of clean faces. Among spectators only two values were checked, water's binding among O on Ru and CO's barrier to burning among O on Rh (with 0.44 of a layer, against the measured 0.5), and the mean absolute error was 0.18 eV (20% of the mean size) in rev-vdW-DF2, 0.33 (37%) in r²SCAN+rVV10, 0.18 (21%) in optB88-vdW and 0.27 (30%) in RPBE. These are too few for a pass.", "A lower arrangement may exist. A fragment that is no step's reactant has seldom had such a start.", "It found one for 1 of the 2 that had none.", "In 14 random cases with no spin in the narrower cells, VASP's r²SCAN+rVV10 gave the saddles' heights over their two ends within 0.008 eV of this program's on average (1.0% of their mean size), and 0.04 eV at worst."], "outcome": "The top is a saddle that was converged on DFT's forces, with a negative curvature along its mode. DFT relaxations from its two sides gave the structures before and after it. Those could stop at 0.05 eV/Å, so either may be a shelf and no true minimum.", "top_above_the_reactants_eV": {"covered": {"rev-vdW-DF2": 0.76, "r²SCAN+rVV10": 0.81, "optB88-vdW": 0.78, "RPBE": 0.94, "range": "0.18 eV, 22% of their mean size (0.05 eV without RPBE)"}, "clean": {"rev-vdW-DF2": 0.3, "r²SCAN+rVV10": 0.34, "optB88-vdW": 0.32, "RPBE": 0.3}}, "top_above_the_free_molecule_eV": {"covered": {"r²SCAN+rVV10": -1.38, "optB88-vdW": -0.86, "RPBE": -0.19, "signs": "agree"}, "clean": {"rev-vdW-DF2": -2.1, "r²SCAN+rVV10": -2.55, "optB88-vdW": -2.04, "RPBE": -1.62}}, "top_above_the_products_eV": {"covered": {"rev-vdW-DF2": 1.09, "r²SCAN+rVV10": 1.25, "optB88-vdW": 1.09, "RPBE": 1.19, "range": "0.16 eV, 14% of their mean size (0.16 eV without RPBE)"}, "clean": {"rev-vdW-DF2": 0.75, "r²SCAN+rVV10": 0.9, "optB88-vdW": 0.76, "RPBE": 0.69}}, "reaction_energy_eV": {"covered": {"rev-vdW-DF2": -0.33, "r²SCAN+rVV10": -0.45, "optB88-vdW": -0.3, "RPBE": -0.25, "range": "0.20 eV, 60% of their mean size (0.15 eV without RPBE)", "signs": "agree"}, "clean": {"rev-vdW-DF2": -0.46, "r²SCAN+rVV10": -0.56, "optB88-vdW": -0.45, "RPBE": -0.38}}, "rise_of_the_top_from_the_clean_face_eV": {"r²SCAN+rVV10": 1.16, "optB88-vdW": 1.18, "RPBE": 1.43, "signs": "agree"}, "rates": {"about": "By transition-state theory, at kT/h over the highest in free energy of the top and the two sides, with no tunnelling, diffusion or count of equivalent paths. Where two fragments meet, a constant is per site, and is to be multiplied by both coverages. The adsorbate's atoms vibrate harmonically on a rigid slab, with imaginary modes and those under 50 cm⁻¹ raised to that, which understates the entropy of what is loosely bound. They leave out the layer's own vibrations and the entropy of its arrangements.", "°C": [200, 300, 400], "forward": {"rev-vdW-DF2_zero_point_change_to_the_top_eV": -0.03, "rev-vdW-DF2_prefactor_over_the_top_at_300_°C_per_s": "2.3e+12", "log10_rate_constant_per_s": {"rev-vdW-DF2": [4.5, 5.9, 6.9], "r²SCAN+rVV10": [4.0, 5.5, 6.5], "optB88-vdW": [4.3, 5.7, 6.7], "RPBE": [2.6, 4.3, 5.6], "range": [1.9, 1.6, 1.3], "range_without_RPBE": [0.5, 0.4, 0.4]}}, "backward": {"rev-vdW-DF2_zero_point_change_to_the_top_eV": -0.02, "rev-vdW-DF2_prefactor_over_the_top_at_300_°C_per_s": "7.7e+12", "log10_rate_constant_per_s": {"rev-vdW-DF2": [1.4, 3.5, 4.9], "r²SCAN+rVV10": [-0.3, 2.1, 3.7], "optB88-vdW": [1.5, 3.5, 4.9], "RPBE": [0.4, 2.6, 4.2], "range": [1.8, 1.4, 1.2], "range_without_RPBE": [1.8, 1.4, 1.2]}}, "from_the_gas": {"about": "Of an ideal gas that is trapped at every collision, and then either leaves or takes this step, on 15 sites a nm². It assumes a free way to where the path begins, which may be a ready hole in the layer, so the real chance may be orders of magnitude lower.", "collisions_per_site_and_s_at_10_Pa": [9900.0, 9000.0, 8300.0], "log10_chance_per_collision_if_the_way_in_is_free": {"rev-vdW-DF2": [0.0, 0.0, 0.0], "r²SCAN+rVV10": [0.0, 0.0, 0.0], "optB88-vdW": [0.0, 0.0, 0.0], "RPBE": [-3.1, -3.2, -3.3], "range": [3.1, 3.2, 3.3], "range_without_RPBE": [0.0, 0.0, 0.0]}}}, "in_rev-vdW-DF2": {"apart": {"SiF2*": "F to 1 Mo; Si to 4 Mo", "F*": "F to 3 Mo", "SiF*": "Si to 4 Mo"}, "along_the_path": {"before": {"eV_against_the_top_on_the_structures_mesh": -0.54, "parting_Si2–F3_Å": 1.63, "bonded": "Si to 4 Mo"}, "top": {"eV_against_the_top_on_the_structures_mesh": 0.0, "parting_Si2–F3_Å": 2.16, "bonded": "Si to 4 Mo; F to 3 Mo"}, "after": {"eV_against_the_top_on_the_structures_mesh": -0.34, "parting_Si2–F3_Å": 2.82, "bonded": "Si to 4 Mo; F to 2 Mo"}}, "at_the_top": {"bonds_to_the_slab_Å": {"Si2–Mo(s)": [2.45, 2.59, 2.65, 2.83], "F3–Mo(s)": [2.2, 2.46, 2.54]}, "own_bonds_Å": {"F1–Si2": 1.59, "Si2–F3": 2.16}, "bader_charge_e": -0.55, "bader_charges_e": {"F1": -0.82, "Si2": 1.0, "F3": -0.73}, "work_function_eV": {"the_layer_alone": 5.94, "with_it": 6.28}, "wavenumbers_cm-1": "227i 89 121 152 214 226 264 369 901", "to_the_nearest_spectators_Å": ["F3–O(l) 2.64", "F3–O(l) 2.80", "F3–O(l) 3.21"], "structure_Å": "F1 0.00 0.00 3.27; Si2 -0.08 -0.09 1.68; F3 2.01 0.45 1.53; Mo(s) 0.97 1.38 -0.17; Mo(s) 1.68 -1.28 -0.19; Mo(s) -1.69 1.24 0.06; Mo(s) -1.00 -1.41 -0.16; Mo(s) 3.75 1.33 -0.10; O(l) 1.30 2.95 1.08; O(l) 2.98 -2.13 1.03; O(l) 4.04 2.90 1.11"}}, "doubts": ["The barrier to getting through the layer from the gas has no estimate here, and may be what limits this step."], "run_times": ["a search for a fragment's layers with the learned potential PET-MAD (89 atoms): 1,288 s on 16 vCPUs (AMD EPYC).", "anneals by molecular dynamics, and relaxations with a learned potential, and not DFT (76 atoms): 125 s on one shared H100.", "relaxations with a learned potential, and not DFT (76 atoms): 2 s on one shared H100.", "rev-vdW-DF2 relaxation of a slab in our DFT code, 5 runs (76 atoms): 40 to 62 s each on 16 vCPUs (AMD EPYC).", "rev-vdW-DF2 single point on a slab in our DFT code, with a search for lower electronic states, 3 runs (76 to 79 atoms): 17 to 554 s each on 16 vCPUs (AMD EPYC, Intel Xeon).", "a search for a fragment's poses with the learned potential PET-MAD (67 atoms): 122 s on 16 vCPUs (AMD EPYC).", "a search for a step's saddles with the learned potential PET-MAD, 2 runs (67 to 79 atoms): 272 to 531 s each on 16 vCPUs (AMD EPYC).", "a search for a fragment's poses among spectators with the learned potential PET-MAD (79 atoms): 270 s on 16 vCPUs (AMD EPYC).", "rev-vdW-DF2 search for a saddle and its ends in our DFT code, with the learned potential PET-MAD choosing the steps (79 atoms): 1,023 s on 16 vCPUs (AMD EPYC).", "r²SCAN+rVV10 single point on a slab in our DFT code, with a search for lower electronic states, 2 runs (76 to 79 atoms): 117 to 341 s each on 16 vCPUs (AMD EPYC, Intel Xeon).", "optB88-vdW single point on a slab in our DFT code, with a search for lower electronic states, 2 runs (76 to 79 atoms): 35 to 55 s each on 16 vCPUs (AMD EPYC).", "RPBE single point on a slab in our DFT code, with a search for lower electronic states, 2 runs (76 to 79 atoms): 31 to 55 s each on 16 vCPUs (AMD EPYC).", "rev-vdW-DF2 force constants of an adsorbate by finite differences in our DFT code (79 atoms): 203 s on 16 vCPUs (AMD EPYC)."]}